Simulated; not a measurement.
{"formula": "TiO2", "space_group": "I4_1/amd", "property": "a dopant's or impurity's charge states, levels and formation energy", "of": {"defect": "interstitial H"}, "series": ["Guests between the atoms in TiO2 (I4_1/amd)", "H between the atoms in different crystals"], "results": {"r²SCAN": {"method": {"name": "r²SCAN supercell at one k-point, searched from several starting structures in PBEsol, corrected for its size, and set against HSE06's band edges, with the energies of the states that are stable or nearly so from a larger supercell of 144 atoms", "program": "VASP 6.6.1 for the supercells and the alignment of the band edges, and our DFT code for the host's permittivities, gap in HSE06 and competing phases, with our own scripts for the search, the relaxations and the size correction", "known_error": "As it's run here, 10 levels of interstitial hydrogen were 0.07 eV from measured ones on average, or 25% of their mean depth, and mostly too deep. The tests of the method as it's run here weren't blind: the calculation, and our rules for which values count, were refined after results on those cases had been seen, though nothing was fitted to them. With earlier builds and no larger supercell, a blind test passed our mark on hydrogen in eight semiconductors, whose depths were 0.07 eV from measured ones on average (17% of the mean depth). In wide gaps hydrogen came out deep where a shallow state is also seen. Formation energies were checked only for 8 interstitial 3d metals in Si, and were 0.43 eV (16%) from measured ones on average, and mostly too low.", "formation_energies": "They are VASP's, all lowered by 0.06 eV, which is our DFT code's difference from it on single points at a charge of +1, each with its own elements. That is because VASP's PAW files here are lighter."}, "values": {"host_band_gap_in_HSE06_eV": 3.63, "stable_charges": [1, 0], "transition_levels": [{"charges": "+1/0", "rests_on": "a hydrogen-like model with r²SCAN's band mass", "above_valence_band_eV": 3.63, "below_conduction_band_eV": 0.0, "kind": "shallow donor"}], "formation_energy_with_fermi_level_at_valence_band_top_eV": {"+1": -2.35, "0": 1.28}, "formation_energy_with_fermi_level_in_mid_gap_eV": -0.53, "growth_for_these_energies": {"favours_the_defect": "most", "chemical_potentials_from_elements_at_0_K_eV": {"H": -0.71}, "in_equilibrium_with": ["H₂ gas at 1000 K and 1 bar"]}}, "bader_charges": {"method": "Bader's partition of r²SCAN's density in our DFT code, on VASP's structures and spins, in units of e. They are usually much smaller than formal charges.", "by_the_cell's_charge": {"+1": {"guest": 0.62, "nearest_neighbours": [{"element": "O", "count": 1, "mean_charge": -1.27, "in_the_perfect_crystal": -1.19}]}}}, "second_code": {"method": "Our DFT code repeated the stable states in r²SCAN as single points on VASP's structures and spins, with its own PAW files and its own energies of the elements. It then searched each for a lower electronic state, with the spin free and the atoms held. The structures, the band edges, any change in a larger supercell and any hydrogen-like estimate are taken from the first calculation, so those aren't checked.", "formation_energy_from_the_elements_in_mid_gap": {"VASP_eV": -1.18, "dft_eV": -1.24, "difference_as_percent": -4.8}, "search_by_charge": {"+1": "It found no state more than 0.05 eV lower."}}}, "HSE06": {"method": {"name": "HSE06 supercell at one k-point, with the atoms relaxed from where r²SCAN left them after a search in PBEsol, and corrected for its size, with r²SCAN's changes of energy in a larger supercell of 144 atoms", "program": "Our DFT code, after the semilocal runs in VASP 6.6.1, with our own scripts for the search, the relaxations and the size correction", "known_error": "As it's run here, 10 levels of interstitial hydrogen were 0.06 eV from measured ones on average, or 23% of their mean depth. The tests of the method as it's run here weren't blind: the calculation, and our rules for which values count, were refined after results on those cases had been seen, though nothing was fitted to them. With an earlier build of VASP, no larger supercell and the atoms held, a blind test passed our mark on hydrogen in eight semiconductors, whose depths were 0.09 eV from measured ones on average (20% of the mean depth). In wide gaps hydrogen came out deep where a shallow state is also seen."}, "values": {"host_band_gap_eV": 3.67, "stable_charges": [1, 0], "transition_levels": [{"charges": "+1/0", "rests_on": "a hydrogen-like model with r²SCAN's band mass", "above_valence_band_eV": 3.67, "below_conduction_band_eV": 0.0, "kind": "shallow donor"}]}}, "DD-RSH-CAM": {"method": {"name": "DD-RSH-CAM supercell at one k-point, with the atoms relaxed from where r²SCAN left them after a search in PBEsol, and corrected for its size, with r²SCAN's changes of energy in a larger supercell of 144 atoms", "program": "Our DFT code, after the semilocal runs in VASP 6.6.1, with our own scripts for the search, the relaxations and the size correction", "known_error": "As it's run here, 10 levels of interstitial hydrogen were 0.18 eV from measured ones on average, or 67% of their mean depth, and mostly too deep. We count that as a miss. The tests of the method as it's run here weren't blind: the calculation, and our rules for which values count, were refined after results on those cases had been seen, though nothing was fitted to them. With an earlier build of VASP, no larger supercell and the atoms held, a blind test passed our mark on hydrogen in eight semiconductors, whose depths were 0.13 eV from measured ones on average (29% of the mean depth). In wide gaps hydrogen came out deep where a shallow state is also seen."}, "values": {"host_band_gap_eV": 4.66, "stable_charges": [1, 0], "transition_levels": [{"charges": "+1/0", "above_valence_band_eV": 4.34, "below_conduction_band_eV": 0.32}], "capture_of_a_carrier": {"charge_before": 0, "captures": "hole", "zero_phonon_line_eV": 4.34, "relaxation_energy_eV": 0.91, "mean_phonon_energy_meV": 94, "huang_rhys_factor": 9.7, "classical_barrier_to_nonradiative_capture_eV": 3.26, "emission_peak_if_radiative_eV": 3.44, "emission_width_at_300_K_eV": 0.7}}}}, "agreement": "The functionals r²SCAN, HSE06 and DD-RSH-CAM agree that this defect can turn positive (a donor level), and that it is stable at a charge of +1 and 0. A level counts here however deep it is, and needn't dope the crystal. The one level that can be compared is (+1/0): r²SCAN, HSE06 and DD-RSH-CAM put it 100%, 100% and 93% of the way up their gaps, and differ by 7% of the gap. In r²SCAN and HSE06 it is taken as shallow, with a hydrogen-like model's depth. These results aren't independent: the hybrids start from r²SCAN's structures and spins, or from each other's, and try no other charge, and r²SCAN takes HSE06's band edges.", "formation_energy_from_the_elements_in_mid_gap": {"about": "The guest comes from its element at 0 K, and any atom that it replaces returns to its own, so no compound limits their chemical potentials. The Fermi level is in the middle of HSE06's gap, and each method has its own lowest charge there. The elements have r²SCAN's structures and magnetic orders in each method, but for weak moments and moves worth under 0.05 eV, and any change that r²SCAN found in a larger supercell is added in each. Unless it's noted otherwise, the r²SCAN and rev-vdW-DF2 values are VASP's, shifted by our DFT code's difference from it on single points in r²SCAN. The HSE06 value comes from the same code and supercells as its levels, with no dispersion forces. The rev-vdW-DF2 value comes from single points in VASP on r²SCAN's structures and spins, at each charge within 0.5 eV of the lowest in r²SCAN. HSE06's and rev-vdW-DF2's formation energies haven't been checked against measurements.", "r²SCAN": {"program": "VASP, shifted towards our DFT code", "charge": 1, "energy_eV": -1.24}, "HSE06": {"program": "our DFT code", "charge": 1, "energy_eV": -1.44, "by_charge_with_fermi_level_at_valence_band_top_eV": {"+1": -3.27}}, "rev-vdW-DF2": {"program": "VASP, shifted towards our DFT code", "charge": 1, "energy_eV": -1.13}, "agreement": {"on_the_sign": "they agree", "spread_eV": 0.31, "spread_as_percent_of_the_mean_size": 24}}, "explaining_quantities": {"about": "These are for the first supercell, and the charges that came out stable, except those whose energy is only an estimate. Each functional relaxes from the last one's structure, and stops once it's predicted to gain under 8 meV more (16 in r²SCAN, after its first step), so distances may be a few hundredths of an Å off its own minimum, or still the last one's. One k-point can split bonds that should be equal, by as much as 6% for a soft centre in a narrow gap, and so a splitting of that size doesn't show a real distortion. A guest's move off its site may be false too. Orbitals are Kohn–Sham ones at the supercell's one k-point, which misses the band edges, and count from that functional's own valence-band top with no correction for the cell's charge, so they aren't transition levels. The nearest atoms needn't all be bonded.", "host_band_edges_on_r²SCAN's_structure_with_the_mean_potentials_aligned": {"r²SCAN": {"valence_band_top_eV": 0.0, "conduction_band_bottom_eV": 2.51}, "HSE06": {"valence_band_top_eV": -0.63, "conduction_band_bottom_eV": 3.0}}, "host_static_permittivity_in_r²SCAN_principal_values": [27.2, 58.1, 58.1], "r²SCAN": {"moments_and_shares": "within VASP's atomic spheres", "by_charge": {"+1": {"nearest_atoms_Å": {"O": [0.98, 2.1, 2.14, 2.38]}, "largest_move_of_a_host_atom_Å": 0.34, "the_cell's_moment_μB": 0, "highest_filled_orbital": {"eV": -0.11, "percent_on_the_guest": 0}, "lowest_empty_orbital": {"eV": 2.95, "percent_on_the_guest": 0}}}}, "HSE06": {"moments_and_shares": "Hirshfeld's and Voronoi's, in our DFT code", "by_charge": {"+1": {"nearest_atoms_Å": {"O": [0.97, 2.11, 2.14], "Ti": [2.42]}, "largest_move_of_a_host_atom_Å": 0.32, "the_cell's_moment_μB": 0, "highest_filled_orbital": {"eV": -0.12, "percent_on_the_guest": 0}, "lowest_empty_orbital": {"eV": 4.16, "percent_on_the_guest": 0}}}}, "DD-RSH-CAM": {"moments_and_shares": "Hirshfeld's and Voronoi's, in our DFT code", "by_charge": {"+1": {"nearest_atoms_Å": {"O": [0.96, 2.12, 2.15], "Ti": [2.41]}, "largest_move_of_a_host_atom_Å": 0.3, "the_cell's_moment_μB": 0, "highest_filled_orbital": {"eV": -0.11, "percent_on_the_guest": 0}, "lowest_empty_orbital": {"eV": 5.13, "percent_on_the_guest": 0}}, "0": {"nearest_atoms_Å": {"O": [0.96, 2.09, 2.12], "Ti": [2.39]}, "largest_move_of_a_host_atom_Å": 0.28, "the_cell's_moment_μB": 1, "moment_on_the_guest_μB": 0.0, "highest_filled_orbital": {"eV": 2.82, "percent_on_the_guest": 0}, "lowest_empty_orbital": {"eV": 5.18, "percent_on_the_guest": 0}}}}}, "structure": {"host": {"relaxed_in": "r²SCAN", "relaxed_by": "our DFT code", "origin_choice": 2, "cell": {"a": 3.778, "c": 9.58}, "sites": [["Ti", "4a", 0, 0.75, 0.125], ["O", "8e", 0, 0.25, 0.0823]], "starting_structure": "a measured one from the Crystallography Open Database"}, "defect_in_r²SCAN": {"supercell_vectors_Å": [[0.0, 0.0, 9.58], [-7.555, 7.555, 0.0], [-9.444, -1.889, 4.79]], "the_16_nearest_atoms_from_the_guest_by_charge_Å": {"+1": [["O", 0.97, 0.01, -0.12], ["O", -0.58, -1.92, 0.62], ["O", -0.59, 1.96, 0.62], ["O", -2.37, 0.01, -0.2], ["Ti", 1.34, -2.01, 0.23], ["Ti", 1.32, 2.03, 0.23], ["Ti", 1.32, 0.01, -2.26], ["O", -0.59, 0.01, -2.6], ["O", 1.35, -1.86, -1.74], ["O", 1.35, 1.88, -1.74], ["O", -0.56, 0.01, 2.99], ["Ti", -2.46, -1.88, 0.2], ["Ti", -2.48, 1.91, 0.21], ["O", 1.31, -1.93, 2.2], ["O", 1.31, 1.94, 2.2], ["Ti", -0.58, -1.89, 2.59]]}}}, "notes": {"on all the methods": ["Charges from +1 to −1 were calculated, in a supercell of 72 atoms whose images lie 9.6 Å apart. There, at one mean-value k-point, away from Γ, VASP relaxed 25 defect structures with PBEsol, and then, with r²SCAN, the best at each charge that the defect held. A relaxation stops, often at its first step in the second functional, once it is predicted to gain under 4 meV more in the first or 8 meV in the second (16 after its first step), and that gain is counted. One that runs out of steps may have up to 50 meV left. The size correction (after Kumagai and Oba) uses a static permittivity of 27 to 58 by axis. Of the structures in PBEsol, 12 began from random places, at a charge of +1. Where PBEsol left other forms near the best there, the lowest few were relaxed in r²SCAN too. Last, two in PBEsol began from the best structure of a nearby charge. That stage found no clearly lower state that is counted.", "Only the nearest neighbours are listed, so longer bonds may be left out.", "Every value leaves out spin–orbit coupling, which in r²SCAN hardly changes the host's gap.", "The host was relaxed with its symmetry kept. On a coarser k-mesh that both codes took, VASP's gap with the supercell's PAW files differs from our DFT code's in HSE06 by −0.082 eV (−2.3%), and in DD-RSH-CAM by −0.095 eV (−2.1%). The conduction-band bottom is set by our DFT code's gap, so depths below it from VASP's cells would change by as much against VASP's own.", "DD-RSH-CAM's share of exact exchange comes from the electronic permittivity in r²SCAN, and wasn't made self-consistent. Fitted to the screening in the random-phase approximation on r²SCAN's bands, its inverse range is 1.39 Å⁻¹.", "The search can still miss a lower structure. In 91 settled defects of a random sample, twelve further random starting structures at each charge that they held lowered the least energy at some Fermi level by over 0.1 eV in 11, in r²SCAN's first supercell. The median of those falls was 0.4 eV (17% of the gap), and the largest 1.9 eV. Counting unstable charges too, 27 of 424 states fell by over 0.1 eV. This record's values include no such further random structures.", "To scale any error here, 0.1 eV is 2.8% of this crystal's gap in HSE06. The tests and other runs of ours that the methods' notes cite mostly used earlier builds of the programs."], "on r²SCAN": ["Aligned by the mean electrostatic potential, HSE06's valence-band top lies 0.63 eV below r²SCAN's, and its conduction-band bottom 0.49 eV above r²SCAN's, whose gap is 2.51 eV with the supercell's settings. Unless it is said below, a deep level stays put while those edges move, so its depth changes by that edge's shift.", "With r²SCAN, VASP also relaxed the states that are stable or nearly so in a larger supercell, of 144 atoms whose images lie 12.2 Å apart, and corrected them likewise. That changed their energies by +0.03 eV at +1. The results include those changes, while the structures are the first cell's. Any other charge takes the change of the nearest one that was repeated. Counting from the valence-band top, the first cell alone gave (+1/0) shallow, under 0.01 eV from the conduction-band bottom by a hydrogen-like model.", "The level (+1/0) is shallow: no deeper state of its electron was found by a search that began in PBEsol, and a hydrogen-like model with a calculated band mass of 0.63 free-electron masses binds it by under 0.01 eV.", "At a charge of +1, it has 1 O at 0.98 Å.", "With the Fermi level at the valence-band top, the formation energy is 6.11 eV at a charge of −1. By these runs that charge is never stable, and in a larger cell the defect may not keep it.", "H₂ is taken as no richer than at 1000 K and 1 bar, and all else is at 0 K. With the Fermi level less than 2.35 eV above the valence-band top its energy is below zero, so it would form until it had pushed the Fermi level back.", "In such a compound of Ti, HSE06's gap may be too wide as well as too narrow, and the levels' depths err with it. The edges' error also passes into the formation energies of charged states, and of those with a shallow or localised carrier.", "The chemical potentials rest on energies at 0 K in r²SCAN, by our DFT code, of the elements, the host and any competing phases, each relaxed within its symmetry and searched for lower magnetic states in small cells. Those phases were picked from lists of known and predicted crystals by earlier calculations and learned potentials' estimates, so one may have been missed. Unmeasured cells that seem to be only the host with a little of the guest weren't counted."], "on HSE06": ["Our DFT code then relaxed the perfect cell and four of the defect's structures in HSE06, on the same lattice. The perfect cell's atoms moved by up to 0.01 Å, which gained 0.06 eV, and the defect's structures were given the same moves beforehand. The valence-band top and the gap of 3.67 eV are HSE06's by our DFT code for the crystal's own cell, whose atoms were relaxed likewise, but on a k-mesh and with its symmetry kept. That widened the gap by 0.04 eV.", "At each structure's end our DFT code searched for a lower electronic state, with the net spin free. The atoms were held in that search, so it can miss a state that is lower only once they have moved. For the states that count it found none more than 0.03 eV lower.", "With r²SCAN, VASP also relaxed the states that are stable or nearly so in a larger supercell, of 144 atoms whose images lie 12.2 Å apart, and corrected them likewise. That changed their energies by +0.03 eV at +1. HSE06 wasn't run in that cell, and its energies at those charges are given the same changes. Any other charge takes the change of the nearest one that was repeated.", "As the Fermi level rises through the gap, the defect's charge goes from +1 to 0. (+1/0) is shallow: no deeper state of its electron was found, and a hydrogen-like model with a calculated band mass of 0.63 free-electron masses binds it by under 0.01 eV. No negative state was found to be stable in the gap.", "Counting from the valence-band top, the study from r²SCAN's energies, in HSE06's gap of 3.63 eV on r²SCAN's structure, has (+1/0) shallow, under 0.01 eV from the conduction-band bottom by a hydrogen-like model.", "At a charge of +1, it has 1 O at 0.97 Å.", "The defect's own relaxation in HSE06 gained 0.02 eV at +1, 0.02 eV at 0 and 0.03 eV at −1.", "From H₂ gas at 1000 K and 1 bar, whatever else that would form, H⁺ costs −2.56 eV with the Fermi level at the valence-band top.", "These further numbers aren't settled. Another state at a charge of 0 isn't counted, since some of the charge is in a band. If it is counted, then by HSE06's own states, at +1, 0 and −1, (+1/0) lies 0.26 eV inside the conduction band. The energy of so spread an electron depends on the cell. At its one k-point, the perfect crystal's lowest empty level lies 0.46 eV above the conduction-band bottom, and the electron gains up to 0.16 eV by exchange with itself.", "A shallow level's depth isn't the hybrid's own, since the model takes the mass and permittivity that the study in r²SCAN used. In such a compound of Ti, HSE06's gap may be too wide as well as too narrow, and the levels' depths err with it."], "on DD-RSH-CAM": ["Our DFT code then relaxed the perfect cell and four of the defect's structures in DD-RSH-CAM, on the same lattice. The perfect cell's atoms moved by up to 0.03 Å, which gained 0.19 eV, and the defect's structures were given the same moves beforehand. The valence-band top and the gap of 4.66 eV are DD-RSH-CAM's by our DFT code for the crystal's own cell, whose atoms were relaxed likewise, but on a k-mesh and with its symmetry kept. That widened the gap by 0.09 eV. DD-RSH-CAM's share of exact exchange falls from 100% at short range to 17% at long range, which is the inverse of the crystal's electronic permittivity, and is half way between at 0.3 Å. Where a band edge is made of d levels whose shell isn't full, DD-RSH-CAM's gap can be far too wide: by 1 to 3 eV in the monoxides from MnO to NiO (Liu et al., 2020, J. Phys.: Condens. Matter 32, 015502). In our tests it is 0.7 eV too wide in TiO₂, whose shell is empty, and in LiCoO₂, whose cobalt has no moment, it is 6.5 eV where HSE06 gives 4.2.", "At each structure's end our DFT code searched for a lower electronic state, with the net spin free. The atoms were held in that search, so it can miss a state that is lower only once they have moved. For the states that count it found none more than 0.03 eV lower.", "With r²SCAN, VASP also relaxed the states that are stable or nearly so in a larger supercell, of 144 atoms whose images lie 12.2 Å apart, and corrected them likewise. That changed their energies by +0.03 eV at +1. DD-RSH-CAM wasn't run in that cell, and its energies at those charges are given the same changes. Any other charge takes the change of the nearest one that was repeated.", "As the Fermi level rises through the gap, the defect's charge goes from +1 to 0. (+1/0) lies 4.34 eV above the valence-band top and 0.32 eV below the conduction-band bottom. No negative state was found to be stable in the gap.", "Counting from the valence-band top, the study from r²SCAN's energies, in HSE06's gap of 3.6 eV, has (+1/0) shallow, under 0.01 eV from the conduction-band bottom by a hydrogen-like model.", "At a charge of +1, it has 1 O at 0.96 Å. At a charge of 0, with one unpaired electron and 81% of the atoms' spin on one Ti, it has 1 O at 0.96 Å.", "The defect's own relaxation in DD-RSH-CAM gained 0.05 eV at +1, 0.44 eV at 0 and 0.05 eV at −1.", "From H₂ gas at 1000 K and 1 bar, whatever else that would form, H⁺ costs −3.21 eV with the Fermi level at the valence-band top.", "At a charge of 0 the defect can capture a hole from the valence-band top, which frees 4.34 eV. The atoms then move, by 1.1 amu^½ Å in mass-weighted distance, and give 0.91 eV to phonons, so the emission peaks at 3.44 eV. Of that relaxation, 0.24 eV is the correction for the cell's size, mostly for the ions' polarisation beyond it. The motion and its forces are only those within the cell. By the forces that set off that motion, the phonons' mean energy is 94 meV, and so the Huang–Rhys factor is 9.7. That makes the band 0.69 eV wide at half its height in the cold, and 0.70 eV at 300 K. The two states' parabolas cross 3.3 eV up, which is the classical barrier to capture without light. Any error in DD-RSH-CAM's gap passes into these energies. Stiff modes rule the phonons' mean energy, so the Huang–Rhys factor is a lower bound. This hybrid's light, as it's calculated here, wasn't checked against measurement."]}, "run_times": ["HSE06 single point, with a search for lower states, in our DFT code (72 atoms): 17 s on one H200.", "HSE06 relaxation, with a search for lower states, in our DFT code, 5 runs (72 to 73 atoms): 12 to 26 s each on one H200.", "HSE06 band edges of the host in our DFT code (6 atoms): 8 s on 16 vCPUs (AMD EPYC).", "HSE06 relaxation of the host's own cell in our DFT code (6 atoms): 70 s on 8 vCPUs (Intel Xeon).", "HSE06 band edges of the host in our DFT code (6 atoms): 18 s on 8 vCPUs (AMD EPYC).", "DD-RSH-CAM single point, with a search for lower states, in our DFT code, 2 runs (72 to 73 atoms): 11 to 22 s each on one H200.", "DD-RSH-CAM relaxation, with a search for lower states, in our DFT code, 5 runs (72 to 73 atoms): 15 to 59 s each on one H200.", "DD-RSH-CAM band edges of the host in our DFT code (6 atoms): 13 s on 16 vCPUs (AMD EPYC).", "DD-RSH-CAM relaxation of the host's own cell in our DFT code (6 atoms): 35 s on 8 vCPUs (AMD EPYC).", "DD-RSH-CAM band edges of the host in our DFT code (6 atoms): 32 s on 8 vCPUs (AMD EPYC).", "HSE06 single point of a reference in our DFT code (2 atoms): 5 s on 8 vCPUs (AMD EPYC).", "DD-RSH-CAM single point of a reference in our DFT code (2 atoms): 8 s on 8 vCPUs (AMD EPYC).", "r²SCAN single point, with a search for lower states, in our DFT code, 2 runs (72 to 73 atoms): 30 to 37 s each on 8 vCPUs (AMD EPYC).", "r²SCAN single point of a reference in our DFT code (2 atoms): 4 s on 8 vCPUs (AMD EPYC)."]}